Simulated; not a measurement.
{"material": "amorphous SiO₂/largely crystalline HfO₂ with an oxide layer of Ca", "family": "dipole layers between amorphous silica and largely crystalline hafnia", "design": {"dopant": "Ca", "codopant": null, "share": 50}, "added_cations_1e14_per_cm2": {"Ca": 7.26}, "method": "Learned potentials made this structure. NEP89 quenched the two films, and PET-MAD relaxed them, and then, with every mass set to 25 u, melted the middle of the stack at 5000 K, held it at 3200 K for 4.5 ps, cooled it to 1400 K in 9 ps and then to 100 K, and relaxed it. r²SCAN at 500 eV (PAW, Γ point, dipole correction) then relaxed it for up to 12 steps, towards 0.12 eV/Å. Atoms tagged 0 stayed where the potentials put them, and those tagged 2 moved as one body. The undoped stacks' and crystalline oxides' values were calculated beforehand in the DFT code, with the same PAW files. A threshold shift is the vacuum step of a blank, which is the same stack with a layer of HfO₂, less this stack's.", "check_against_measurements": "This method missed its check: for six elements, differences between mean shifts were 0.32 V off, where 0.25 was allowed and predicting no change gives 0.44. That supports a large change's direction, and not its size. The other quantities are unchecked. No measured shift was compared for Ca.", "limits": "There is no silicon channel, gate metal or fixed charge, and the layer was put at the interface by hand. The potentials have no explicit long-range electrostatics. PET-MAD's energies favour large dipoles more than r²SCAN's do, so it probably exaggerates differences between layers. The slab's free faces can set its gap. The melt's height is fixed by an assumed volume for each oxide, which the added thickness mostly repeats.", "note": "This is one small glass. Its step scatters from glass to glass by 0.6 to 1.2 V, depending on the layer, so only the mean of many is a prediction. A state's shares are as the DFT code divides it among the atoms, and another division would give other shares.", "zero_of_the_shifts": "The blank only adds HfO₂ to HfO₂, which should shift nothing, yet its vacuum step lies 0.26 ± 0.05 V from that of the stack with no layer, for an unknown cause. So the zero of these shifts is unsure by about that much, and those from the blank were mostly more negative than the measured ones.", "threshold_shift_of_all_cells_V": {"mean": -0.842, "standard_error": 0.079, "cells": 128, "mean_from_the_stack_with_no_layer": -0.578}, "r2SCAN": {"vacuum_step_hafnia_less_silica_eV": -0.243, "slab_gap_eV": 4.287, "highest_filled_state_shares": {"O": 0.95, "Si": 0.0, "Hf": 0.04, "Ca": 0.0}, "lowest_empty_state_shares": {"O": 0.64, "Si": 0.12, "Hf": 0.12, "Ca": 0.12}, "threshold_shift_V": -0.928, "largest_force_left_eV_per_angstrom": 0.568, "dopants": {"Ca": {"effective_coordination_number": 5.16, "oxygen_bond_angstrom": 2.352, "share_of_its_oxygens_on_Si": 0.35, "share_of_its_oxygens_on_Hf": 0.71}}, "Si_O_Si_bridges": 44, "oxygens_on_one_Si": 8, "O_O_bonds": 0}, "structure_from_the_learned_potentials": {"cell_angstrom": [10.5, 10.5, 28.0], "elements": "O O O O O Si Si O O O O O O O Si O O Si O O O Si Si Si Si O O Si O O O Si O Si O O O O O O O Si O O O Si O Si O O Si Si O O Si O Si O O Si Si O O O Si O Si O O Si O Si Hf Hf Hf Hf Hf O O O O Hf O O Hf O Hf Hf Hf O O O O Hf O Hf O O O O O O O O O O O O O O O Hf Hf O Hf O Hf O O O Hf O Hf O O O O Hf O Hf O Hf Hf Hf O O O O O O O O O Hf Ca O O O O Ca O Ca O Ca O Ca Ca Ca Ca O", "tags": "1110111100111110000111101000101100000110110110000100000100101100011000012121212121222121221112221112222122112112122122121111221111112122122122111111111111111111", "positions_angstrom": [[3.186, 1.098, 12.109], [2.299, 7.563, 10.149], [2.339, 4.935, 9.756], [6.349, 4.383, 5.488], [6.924, 8.931, 9.063], [2.887, 6.15, 10.728], [0.941, 5.409, 13.144], [4.502, 6.488, 10.823], [3.03, 7.819, 5.84], [0.044, 4.913, 8.218], [10.243, 0.412, 9.529], [0.145, 4.226, 12.292], [7.692, 9.846, 11.541], [6.604, 4.958, 11.247], [2.718, 1.38, 13.676], [4.617, 9.996, 6.009], [5.6, 1.878, 5.494], [1.66, 4.864, 8.275], [2.139, 3.711, 7.242], [2.244, 5.906, 12.224], [7.142, 7.427, 11.19], [5.69, 3.573, 11.412], [2.467, 8.836, 9.173], [7.954, 4.515, 5.752], [6.102, 6.327, 10.542], [3.749, 8.804, 8.189], [10.024, 2.492, 7.174], [2.183, 3.877, 5.622], [6.084, 2.745, 9.965], [4.959, 3.397, 7.568], [1.157, 1.95, 13.519], [10.377, 2.753, 12.932], [3.728, 3.622, 5.192], [8.817, 10.15, 5.888], [9.662, 0.844, 5.157], [1.021, 2.878, 5.026], [1.15, 9.013, 8.187], [6.526, 2.784, 12.55], [6.371, 6.385, 8.945], [2.187, 6.271, 7.68], [3.701, 2.434, 14.371], [2.782, 1.179, 10.555], [5.723, 0.973, 7.967], [9.358, 8.568, 9.729], [2.496, 10.155, 10.103], [6.803, 7.678, 8.039], [1.872, 5.429, 5.213], [10.202, 9.527, 8.671], [5.679, 7.827, 6.87], [1.487, 2.165, 10.316], [5.149, 3.364, 5.94], [10.038, 2.383, 5.546], [9.385, 9.998, 7.39], [8.171, 4.303, 7.368], [5.798, 0.552, 6.385], [3.792, 1.808, 9.479], [9.48, 3.697, 8.116], [8.848, 3.365, 5.006], [9.826, 1.784, 11.697], [4.233, 8.568, 6.675], [7.849, 8.733, 10.422], [9.389, 2.94, 9.556], [7.244, 10.468, 6.005], [8.555, 5.945, 5.236], [9.135, 7.288, 5.955], [10.447, 6.556, 13.595], [5.118, 2.269, 8.726], [8.223, 7.359, 7.314], [0.26, 7.228, 6.133], [1.817, 6.752, 6.168], [8.934, 8.699, 5.154], [10.437, 1.832, 10.191], [1.027, 1.403, 22.558], [3.576, 4.729, 18.547], [3.622, 3.153, 21.473], [10.166, 8.592, 18.826], [8.87, 6.653, 21.45], [8.061, 5.139, 17.626], [2.506, 4.902, 21.177], [9.938, 3.614, 16.794], [7.75, 4.904, 21.165], [8.038, 3.073, 17.31], [4.993, 3.157, 22.946], [7.435, 10.147, 22.983], [6.287, 1.401, 22.569], [1.155, 8.448, 15.896], [3.623, 6.655, 21.47], [10.033, 5.157, 18.518], [8.868, 10.153, 21.449], [2.179, 3.15, 22.994], [3.83, 2.921, 19.34], [3.708, 10.134, 19.404], [3.993, 0.919, 17.055], [6.287, 4.903, 22.566], [10.237, 3.152, 22.925], [1.032, 4.9, 22.56], [9.022, 8.583, 17.126], [5.553, 5.704, 14.565], [6.046, 7.316, 17.631], [5.032, 1.409, 20.987], [5.032, 8.403, 20.986], [7.436, 6.653, 22.981], [2.178, 6.653, 22.986], [6.774, 10.216, 15.61], [7.752, 8.402, 21.162], [10.279, 1.406, 20.968], [1.444, 4.111, 18.358], [9.034, 3.334, 19.238], [10.28, 8.407, 20.97], [7.955, 6.73, 15.101], [8.947, 10.124, 19.317], [6.289, 8.4, 22.565], [9.812, 7.577, 15.284], [7.435, 3.154, 22.983], [1.031, 8.404, 22.557], [3.418, 8.55, 17.193], [3.62, 10.156, 21.469], [4.991, 10.156, 22.941], [3.823, 6.609, 19.296], [2.177, 10.153, 22.99], [2.365, 10.332, 16.623], [1.009, 9.958, 18.144], [6.486, 5.788, 16.268], [1.367, 1.729, 16.49], [10.238, 6.654, 22.924], [4.991, 6.654, 22.946], [6.528, 1.787, 17.793], [4.897, 1.195, 18.825], [6.997, 3.674, 15.698], [4.739, 8.435, 18.706], [8.982, 6.725, 19.384], [1.972, 7.045, 17.041], [8.868, 3.154, 21.45], [7.676, 10.148, 17.375], [2.504, 1.405, 21.175], [10.28, 4.901, 20.972], [5.368, 4.684, 17.767], [2.506, 8.406, 21.176], [5.03, 4.908, 20.987], [2.935, 5.259, 16.659], [10.235, 10.159, 22.923], [7.751, 1.402, 21.171], [9.311, 9.228, 14.36], [1.295, 3.767, 16.312], [5.561, 1.706, 15.52], [2.537, 0.056, 14.587], [0.231, 5.983, 16.554], [1.588, 4.608, 14.402], [1.015, 6.969, 18.749], [3.836, 4.621, 13.78], [4.186, 3.892, 11.664], [7.62, 1.449, 11.199], [9.232, 2.72, 14.016], [10.039, 0.734, 15.064], [6.131, 9.912, 18.667], [7.245, 8.777, 13.902], [6.684, 5.774, 19.279], [0.106, 1.532, 18.672], [7.683, 4.499, 13.721], [8.929, 1.185, 16.978]]}, "structure_after_r2SCAN": {"cell_angstrom": [10.5, 10.5, 28.0], "elements": "O O O O O Si Si O O O O O O O Si O O Si O O O Si Si Si Si O O Si O O O Si O Si O O O O O O O Si O O O Si O Si O O Si Si O O Si O Si O O Si Si O O O Si O Si O O Si O Si Hf Hf Hf Hf Hf O O O O Hf O O Hf O Hf Hf Hf O O O O Hf O Hf O O O O O O O O O O O O O O O Hf Hf O Hf O Hf O O O Hf O Hf O O O O Hf O Hf O Hf Hf Hf O O O O O O O O O Hf Ca O O O O Ca O Ca O Ca O Ca Ca Ca Ca O", "tags": "1110111100111110000111101000101100000110110110000100000100101100011000012121212121222121221112221112222122112112122122121111221111112122122122111111111111111111", "positions_angstrom": [[2.95, 1.494, 12.011], [2.354, 7.616, 10.099], [2.38, 4.972, 9.721], [6.349, 4.383, 5.488], [6.893, 8.934, 9.048], [2.989, 6.203, 10.621], [1.0, 5.532, 12.914], [4.585, 6.597, 10.75], [3.03, 7.819, 5.84], [0.044, 4.913, 8.218], [10.235, 0.402, 9.502], [0.27, 4.265, 12.128], [7.594, 9.904, 11.495], [6.665, 4.96, 11.224], [2.693, 1.72, 13.61], [4.617, 9.996, 6.009], [5.6, 1.878, 5.494], [1.66, 4.864, 8.275], [2.139, 3.711, 7.242], [2.334, 6.054, 12.103], [7.219, 7.437, 11.163], [5.676, 3.588, 11.368], [2.476, 8.91, 9.17], [7.954, 4.515, 5.752], [6.172, 6.342, 10.52], [3.749, 8.804, 8.189], [10.024, 2.492, 7.174], [2.183, 3.877, 5.622], [6.121, 2.739, 10.01], [4.959, 3.397, 7.568], [1.072, 2.238, 13.765], [10.386, 2.862, 12.828], [3.728, 3.622, 5.192], [8.817, 10.15, 5.888], [9.662, 0.844, 5.157], [1.021, 2.878, 5.026], [1.15, 9.013, 8.187], [6.245, 2.875, 12.692], [6.436, 6.36, 8.926], [2.187, 6.271, 7.68], [3.503, 2.88, 14.384], [2.71, 1.329, 10.415], [5.723, 0.973, 7.967], [9.34, 8.594, 9.727], [2.51, 10.247, 10.096], [6.803, 7.678, 8.039], [1.872, 5.429, 5.213], [10.202, 9.527, 8.671], [5.679, 7.827, 6.87], [1.45, 2.265, 9.947], [5.149, 3.364, 5.94], [10.038, 2.383, 5.546], [9.385, 9.998, 7.39], [8.171, 4.303, 7.368], [5.798, 0.552, 6.385], [3.814, 1.874, 9.424], [9.48, 3.697, 8.116], [8.848, 3.365, 5.006], [10.123, 1.711, 11.666], [4.233, 8.568, 6.675], [7.837, 8.795, 10.391], [9.35, 2.962, 9.558], [7.244, 10.468, 6.005], [8.555, 5.945, 5.236], [9.135, 7.288, 5.955], [10.404, 6.631, 13.202], [5.196, 2.283, 8.743], [8.223, 7.359, 7.314], [0.26, 7.228, 6.133], [1.817, 6.752, 6.168], [8.934, 8.699, 5.154], [10.416, 1.845, 10.08], [1.386, 1.644, 22.125], [3.762, 5.031, 18.194], [3.98, 3.394, 21.04], [10.388, 8.736, 18.393], [9.229, 6.894, 21.017], [8.334, 5.33, 17.238], [2.864, 5.142, 20.745], [10.319, 3.878, 16.143], [8.109, 5.145, 20.732], [8.447, 3.322, 16.775], [5.351, 3.398, 22.514], [7.793, 10.388, 22.55], [6.645, 1.642, 22.136], [1.329, 8.725, 15.374], [3.981, 6.896, 21.038], [10.359, 5.387, 18.062], [9.227, 10.394, 21.016], [2.538, 3.391, 22.562], [4.162, 3.204, 18.913], [4.007, 10.416, 18.912], [4.388, 1.232, 16.638], [6.646, 5.144, 22.134], [10.596, 3.393, 22.492], [1.39, 5.141, 22.127], [9.263, 8.936, 16.639], [5.709, 6.136, 14.241], [6.411, 7.598, 17.286], [5.39, 1.65, 20.555], [5.391, 8.644, 20.554], [7.794, 6.894, 22.548], [2.536, 6.894, 22.554], [6.988, 10.59, 15.153], [8.11, 8.643, 20.73], [10.638, 1.647, 20.536], [1.72, 4.283, 17.915], [9.407, 3.534, 18.721], [10.638, 8.648, 20.537], [8.132, 6.921, 14.756], [9.285, 10.345, 18.877], [6.647, 8.641, 22.132], [9.961, 7.78, 14.873], [7.794, 3.395, 22.55], [1.39, 8.645, 22.125], [3.741, 8.686, 16.758], [3.979, 10.397, 21.037], [5.35, 10.397, 22.509], [4.203, 6.875, 18.923], [2.535, 10.394, 22.558], [2.812, 10.531, 16.432], [1.341, 9.977, 17.755], [6.672, 6.017, 15.944], [1.681, 1.771, 16.403], [10.597, 6.895, 22.492], [5.35, 6.895, 22.514], [6.894, 2.093, 17.347], [5.275, 1.49, 18.412], [7.196, 4.021, 15.305], [5.068, 8.675, 18.312], [9.304, 6.954, 18.938], [2.153, 7.314, 16.558], [9.227, 3.395, 21.017], [7.92, 10.472, 16.92], [2.862, 1.646, 20.742], [10.638, 5.142, 20.539], [5.541, 4.986, 17.371], [2.865, 8.648, 20.744], [5.388, 5.148, 20.554], [3.146, 5.539, 16.261], [10.594, 10.4, 22.491], [8.109, 1.643, 20.739], [9.361, 9.371, 13.872], [1.734, 3.729, 15.929], [5.793, 2.156, 15.113], [2.749, 0.318, 14.375], [0.292, 6.441, 16.273], [1.696, 4.923, 14.214], [1.402, 7.126, 18.362], [3.942, 5.028, 13.588], [4.196, 4.068, 11.494], [7.85, 1.412, 12.252], [8.983, 2.841, 13.548], [10.586, 0.389, 14.949], [6.434, 10.206, 18.256], [7.228, 8.803, 13.682], [6.96, 5.97, 18.894], [0.371, 1.63, 18.312], [7.818, 4.964, 13.353], [9.283, 1.404, 16.516]]}, "run_times": ["melt and quench of 2 cells with the learned potential PET-MAD, 64 runs (160 atoms): 2,224 to 5,007 s each on 4 vCPUs (AMD EPYC, Intel Xeon).", "r²SCAN relaxation, 128 runs (160 atoms): 94 to 841 s each on 16 vCPUs (AMD EPYC, Intel Xeon).", "HSE06 single point, 4 runs (160 atoms): 440 to 697 s each on 16 vCPUs (AMD EPYC, Intel Xeon)."]}